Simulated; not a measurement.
{"formula": "EuAuAl", "space_group": "Pnma", "property": "altermagnetism and spin splitting", "method": {"name": "r²SCAN", "program": "dft", "known_error": "Its classing of a given order agreed with a second analysis for all 137 antiferromagnets in our tests, so it is as sure as the calculated order and structure."}, "notes": ["In the calculated order, spins are opposed in half of the Eu–Eu pairs at 3.66 Å and in all at 3.90 Å. The real crystal's pattern can be another.", "The values leave out spin–orbit coupling.", "The remaining notes are on the crystal's structure and ground state.", "r²SCAN puts Eu's filled 4f levels too high, which narrows the gap of a compound of divalent Eu or closes it, and its volume can be 5% too small.", "r²SCAN can choose the wrong magnetic order in a metal."], "caution": "The crystal's structure or ground state is in some doubt; see the notes after the results.", "values": {"is_altermagnet": false, "largest_spin_moment_within_a_sphere_μB": 6.8, "best_other_order_less_best_altermagnet_meV_per_magnetic_atom": -8.0}, "structure": {"cell": {"a": 7.517, "b": 4.625, "c": 7.715}, "sites": [["Eu", "4c", 0.0151, 0.25, 0.1831], ["Au", "4c", 0.2984, 0.25, 0.8925], ["Al", "4c", 0.1576, 0.25, 0.5728]], "relaxed_in": "r²SCAN", "starting_structure": "a calculated one from the Materials Project"}, "ground_state": {"method": "r²SCAN", "program": "dft", "energy_above_hull_meV_per_atom": 0, "magnetic_order": "antiferromagnetic"}, "notes_on_the_results": {"notes": ["It isn't an altermagnet, since a translation takes one spin's atoms to the other's, which makes the two spins' bands the same at every k-point. Of the orders that were searched, the best altermagnet lies 8 meV per Eu higher.", "The remaining notes are on the crystal's structure and ground state.", "Learned potentials relaxed some other structures of this formula and put them higher, and DFT didn't calculate them, so one may still be lower.", "In its magnetic order, a distortion strains the crystal by up to 0.3%, which is averaged out in the structure that is given.", "Spin–orbit coupling takes the ground state's density of states at the Fermi level from 0.57 to 0.86 per eV per atom. So large a change may come from a sharp peak, and is then unreliable."]}}